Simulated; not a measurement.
{"material": "amorphous SiO₂/largely crystalline HfO₂ with an oxide layer of 50% Nb and 50% Ti", "family": "dipole layers between amorphous silica and largely crystalline hafnia", "design": {"dopant": "Nb", "codopant": "Ti", "share": 50}, "added_cations_1e14_per_cm2": {"Nb": 3.63, "Ti": 3.63}, "method": "Learned potentials made this structure. NEP89 quenched the two films, and PET-MAD relaxed them, and then, with every mass set to 25 u, melted the middle of the stack at 5000 K, held it at 3200 K for 4.5 ps, cooled it to 1400 K in 9 ps and then to 100 K, and relaxed it. r²SCAN at 500 eV (PAW, Γ point, dipole correction) then relaxed it for up to 12 steps, towards 0.12 eV/Å. Atoms tagged 0 stayed where the potentials put them, and those tagged 2 moved as one body. The undoped stacks' and crystalline oxides' values were calculated beforehand in the DFT code, with the same PAW files. A threshold shift is the vacuum step of a blank, which is the same stack with a layer of HfO₂, less this stack's.", "check_against_measurements": "This method missed its check: for six elements, differences between mean shifts were 0.32 V off, where 0.25 was allowed and predicting no change gives 0.44. That supports a large change's direction, and not its size. The other quantities are unchecked. No measured shift was compared for Nb. Measured with Ti alone, in other stacks: about +0.25 V for 1 nm of its oxide (Maeng et al., Applied Physics Letters 96, 082905, 2010).", "limits": "There is no silicon channel, gate metal or fixed charge, and the layer was put at the interface by hand. The potentials have no explicit long-range electrostatics. PET-MAD's energies favour large dipoles more than r²SCAN's do, so it probably exaggerates differences between layers. The slab's free faces can set its gap. The melt's height is fixed by an assumed volume for each oxide, which the added thickness mostly repeats.", "note": "This is one small glass. Its step scatters from glass to glass by 0.6 to 1.2 V, depending on the layer, so only the mean of many is a prediction. A state's shares are as the DFT code divides it among the atoms, and another division would give other shares.", "zero_of_the_shifts": "The blank only adds HfO₂ to HfO₂, which should shift nothing, yet its vacuum step lies 0.26 ± 0.05 V from that of the stack with no layer, for an unknown cause. So the zero of these shifts is unsure by about that much, and those from the blank were mostly more negative than the measured ones. This layer's mean shift is negative from the blank and positive from the stack with no layer, so the calculation doesn't show which way it moves a threshold.", "threshold_shift_of_all_cells_V": {"mean": -0.101, "standard_error": 0.06, "cells": 127, "mean_from_the_stack_with_no_layer": 0.162}, "r2SCAN": {"vacuum_step_hafnia_less_silica_eV": -0.005, "slab_gap_eV": 2.669, "highest_filled_state_shares": {"Si": 0.0, "O": 0.95, "Hf": 0.04, "Nb": 0.0, "Ti": 0.0}, "lowest_empty_state_shares": {"Si": 0.0, "O": 0.2, "Hf": 0.01, "Nb": 0.11, "Ti": 0.68}, "threshold_shift_V": -1.79, "largest_force_left_eV_per_angstrom": 0.073, "dopants": {"Nb": {"effective_coordination_number": 4.85, "oxygen_bond_angstrom": 1.943, "share_of_its_oxygens_on_Si": 0.0, "share_of_its_oxygens_on_Hf": 0.65}, "Ti": {"effective_coordination_number": 4.21, "oxygen_bond_angstrom": 1.867, "share_of_its_oxygens_on_Si": 0.0, "share_of_its_oxygens_on_Hf": 0.59}}, "Si_O_Si_bridges": 48, "oxygens_on_one_Si": 0, "O_O_bonds": 0}, "structure_from_the_learned_potentials": {"cell_angstrom": [10.5, 10.5, 29.0], "elements": "Si O O Si O O Si O O O O O O O O O O O Si Si O Si O O O O Si Si O O Si O O Si Si O Si O Si Si O O O O Si Si O O O O O O O Si Si O O O Si Si Si O O Si O O O Si O O O Si O O O O Hf O O O O Hf O O O O Hf O O O O O O Hf O Hf O O Hf O O O O Hf Hf Hf Hf Hf O Hf Hf Hf Hf O Hf Hf Hf O Hf O O O O Hf O Hf O O O O O O O O O O Hf O O Hf O Hf O O O O O O O Nb Nb O O Ti O O O O O O O Nb Ti Ti O Nb O O O Ti", "tags": "00100110100011011001000010011011101100100111100001101101110010010111010111121121111211222212122221221222112121112122112211122111221212221122211211111111111111111111111111", "positions_angstrom": [[9.808, 4.388, 5.852], [6.827, 3.411, 7.646], [9.748, 6.652, 11.926], [0.954, 9.727, 6.3], [6.502, 7.398, 5.304], [4.894, 6.716, 9.726], [2.987, 4.503, 9.003], [2.878, 5.903, 8.208], [8.622, 7.597, 9.635], [0.759, 0.532, 5.314], [5.803, 4.938, 5.856], [9.678, 7.114, 7.308], [6.352, 4.471, 9.953], [4.346, 1.157, 11.453], [9.866, 4.404, 7.467], [3.033, 8.342, 9.073], [9.685, 1.241, 11.788], [4.779, 7.23, 7.141], [6.358, 0.833, 6.288], [8.673, 0.218, 11.028], [8.28, 4.0, 5.458], [10.03, 7.358, 5.744], [0.396, 3.266, 5.359], [7.738, 0.859, 7.186], [5.988, 1.987, 9.667], [0.888, 8.255, 5.618], [6.811, 3.658, 6.05], [9.687, 7.889, 10.85], [2.492, 9.875, 11.131], [4.859, 0.7, 7.004], [10.449, 4.021, 8.903], [3.1, 7.275, 11.52], [5.185, 7.595, 13.934], [3.263, 0.778, 7.438], [5.82, 3.385, 8.881], [3.296, 4.803, 10.58], [3.914, 7.117, 8.484], [10.159, 9.804, 7.322], [5.888, 1.597, 11.235], [6.037, 6.415, 6.499], [4.265, 3.652, 8.465], [5.365, 5.595, 12.054], [6.14, 2.99, 12.206], [1.56, 3.832, 8.814], [4.156, 6.107, 11.048], [0.844, 1.93, 6.164], [7.196, 6.24, 7.658], [6.655, 10.052, 5.307], [10.175, 5.834, 5.178], [1.732, 1.896, 11.163], [9.888, 5.189, 9.892], [2.39, 1.992, 6.727], [0.732, 8.101, 10.379], [2.923, 0.871, 10.679], [7.415, 8.677, 5.701], [9.068, 9.225, 11.54], [10.045, 2.694, 9.746], [3.148, 0.943, 9.064], [9.21, 0.554, 7.833], [8.287, 7.394, 8.076], [0.169, 2.398, 11.23], [6.299, 2.237, 5.443], [8.869, 8.301, 5.056], [2.318, 8.385, 10.549], [10.222, 1.77, 7.364], [8.009, 4.793, 11.948], [7.116, 0.561, 11.474], [6.49, 4.501, 11.545], [7.6, 8.695, 7.343], [8.914, 0.294, 9.415], [2.43, 9.941, 6.968], [9.562, 5.093, 11.495], [6.292, 2.543, 19.675], [7.951, 1.926, 14.59], [6.266, 5.47, 20.311], [6.232, 9.068, 23.932], [1.22, 0.651, 16.392], [2.784, 0.204, 20.3], [2.733, 9.07, 23.934], [9.08, 3.065, 19.891], [1.516, 9.594, 17.734], [6.015, 9.385, 18.572], [2.864, 7.011, 15.495], [4.478, 6.665, 21.93], [5.337, 6.118, 17.824], [4.647, 0.454, 18.102], [4.476, 2.667, 23.506], [9.73, 6.629, 23.891], [0.98, 9.389, 22.121], [2.73, 3.816, 23.944], [0.745, 4.406, 18.998], [6.228, 1.374, 23.877], [7.995, 8.194, 18.157], [2.73, 0.004, 22.401], [0.972, 1.419, 21.921], [6.232, 0.005, 22.404], [4.476, 1.414, 21.92], [7.515, 4.319, 15.637], [9.731, 0.009, 22.407], [9.732, 9.072, 23.939], [9.581, 5.77, 20.117], [4.481, 9.387, 22.115], [7.98, 1.418, 21.925], [4.482, 7.921, 23.511], [0.966, 10.251, 19.608], [7.928, 1.439, 19.762], [0.978, 2.667, 23.511], [2.078, 3.169, 18.248], [6.225, 3.816, 23.934], [1.004, 6.476, 19.702], [7.769, 6.702, 19.784], [6.268, 3.072, 14.707], [7.983, 7.921, 23.511], [6.2, 7.972, 20.006], [6.228, 5.256, 22.41], [2.729, 5.256, 22.416], [4.633, 6.573, 19.737], [7.669, 9.699, 15.447], [0.981, 7.923, 23.516], [9.728, 1.376, 23.881], [2.316, 4.432, 16.603], [0.926, 1.504, 18.267], [4.239, 2.523, 14.675], [9.73, 5.259, 22.417], [7.983, 6.667, 21.929], [2.986, 8.39, 17.066], [9.61, 0.216, 20.26], [6.22, 0.06, 20.262], [7.981, 4.141, 22.124], [7.984, 9.39, 22.118], [2.827, 5.796, 20.241], [2.73, 6.628, 23.887], [7.361, 7.274, 15.789], [2.726, 1.374, 23.872], [0.979, 4.142, 22.129], [6.233, 6.625, 23.881], [4.432, 0.8, 16.038], [5.345, 10.478, 14.381], [4.476, 4.138, 22.119], [7.978, 2.67, 23.511], [9.728, 3.818, 23.943], [4.62, 1.546, 19.843], [7.48, 0.316, 17.999], [0.976, 6.67, 21.933], [2.79, 10.052, 15.698], [7.87, 5.34, 18.192], [3.264, 4.763, 13.658], [0.972, 4.938, 14.593], [10.083, 5.066, 16.918], [8.182, 1.239, 16.328], [2.435, 3.473, 14.934], [2.85, 2.014, 16.663], [5.124, 9.022, 16.543], [8.761, 8.6, 16.485], [0.491, 8.326, 19.727], [4.041, 8.293, 18.774], [3.508, 3.114, 19.468], [9.763, 10.486, 16.371], [6.181, 1.913, 16.322], [10.477, 3.834, 12.023], [1.195, 2.097, 14.778], [0.822, 6.027, 16.068], [9.408, 4.176, 18.597], [4.112, 6.18, 14.421], [8.891, 2.574, 17.366], [6.751, 5.724, 16.611], [10.174, 7.638, 15.87], [1.726, 6.84, 17.762], [5.267, 5.07, 15.328], [5.999, 8.93, 14.903]]}, "structure_after_r2SCAN": {"cell_angstrom": [10.5, 10.5, 29.0], "elements": "Si O O Si O O Si O O O O O O O O O O O Si Si O Si O O O O Si Si O O Si O O Si Si O Si O Si Si O O O O Si Si O O O O O O O Si Si O O O Si Si Si O O Si O O O Si O O O Si O O O O Hf O O O O Hf O O O O Hf O O O O O O Hf O Hf O O Hf O O O O Hf Hf Hf Hf Hf O Hf Hf Hf Hf O Hf Hf Hf O Hf O O O O Hf O Hf O O O O O O O O O O Hf O O Hf O Hf O O O O O O O Nb Nb O O Ti O O O O O O O Nb Ti Ti O Nb O O O Ti", "tags": "00100110100011011001000010011011101100100111100001101101110010010111010111121121111211222212122221221222112121112122112211122111221212221122211211111111111111111111111111", "positions_angstrom": [[9.808, 4.388, 5.852], [6.827, 3.411, 7.646], [9.749, 6.692, 11.913], [0.954, 9.727, 6.3], [6.502, 7.398, 5.304], [4.858, 6.712, 9.743], [2.99, 4.505, 9.005], [2.878, 5.903, 8.208], [8.608, 7.608, 9.631], [0.759, 0.532, 5.314], [5.803, 4.938, 5.856], [9.678, 7.114, 7.308], [6.372, 4.515, 9.887], [4.331, 1.193, 11.419], [9.866, 4.404, 7.467], [3.026, 8.354, 9.04], [9.676, 1.273, 11.786], [4.779, 7.23, 7.141], [6.358, 0.833, 6.288], [8.662, 0.252, 11.027], [8.28, 4.0, 5.458], [10.03, 7.358, 5.744], [0.396, 3.266, 5.359], [7.738, 0.859, 7.186], [5.992, 2.0, 9.653], [0.888, 8.255, 5.618], [6.811, 3.658, 6.05], [9.679, 7.922, 10.838], [2.479, 9.892, 11.098], [4.859, 0.7, 7.004], [10.463, 4.042, 8.904], [3.054, 7.297, 11.479], [4.935, 7.928, 13.744], [3.263, 0.778, 7.438], [5.819, 3.394, 8.874], [3.292, 4.795, 10.581], [3.914, 7.117, 8.484], [10.159, 9.804, 7.322], [5.874, 1.635, 11.228], [6.037, 6.415, 6.499], [4.265, 3.652, 8.465], [5.401, 5.629, 12.02], [6.092, 3.064, 12.12], [1.568, 3.824, 8.796], [4.12, 6.108, 11.086], [0.844, 1.93, 6.164], [7.196, 6.24, 7.658], [6.655, 10.052, 5.307], [10.175, 5.834, 5.178], [1.718, 1.91, 11.136], [9.938, 5.23, 9.882], [2.39, 1.992, 6.727], [0.711, 8.14, 10.334], [2.912, 0.888, 10.667], [7.415, 8.677, 5.701], [9.06, 9.258, 11.524], [10.031, 2.725, 9.746], [3.143, 0.952, 9.053], [9.21, 0.554, 7.833], [8.287, 7.394, 8.076], [0.165, 2.424, 11.228], [6.299, 2.237, 5.443], [8.869, 8.301, 5.056], [2.3, 8.407, 10.509], [10.222, 1.77, 7.364], [8.031, 4.812, 11.877], [7.107, 0.6, 11.465], [6.508, 4.553, 11.472], [7.6, 8.695, 7.343], [8.913, 0.316, 9.413], [2.43, 9.941, 6.968], [9.591, 5.131, 11.484], [6.026, 2.994, 19.378], [7.696, 2.335, 14.455], [5.997, 5.943, 20.106], [5.957, 9.564, 23.727], [0.931, 1.054, 16.185], [2.512, 0.693, 20.089], [2.459, 9.567, 23.729], [8.832, 3.54, 19.779], [1.235, 10.041, 17.539], [5.681, 9.847, 18.381], [2.547, 7.424, 15.302], [4.204, 7.162, 21.724], [5.041, 6.545, 17.633], [4.33, 0.892, 17.895], [4.202, 3.164, 23.301], [9.455, 7.126, 23.686], [0.706, 9.886, 21.916], [2.456, 4.312, 23.738], [0.49, 4.833, 18.817], [5.953, 1.871, 23.672], [7.758, 8.57, 17.937], [2.456, 0.501, 22.195], [0.698, 1.916, 21.716], [5.958, 0.502, 22.199], [4.202, 1.911, 21.715], [7.232, 4.684, 15.549], [9.457, 0.506, 22.202], [9.457, 9.569, 23.733], [9.317, 6.232, 19.92], [4.207, 9.884, 21.91], [7.706, 1.915, 21.719], [4.207, 8.418, 23.305], [0.692, 10.724, 19.421], [7.668, 1.916, 19.511], [0.703, 3.164, 23.306], [1.805, 3.613, 18.013], [5.95, 4.312, 23.728], [0.729, 6.926, 19.52], [7.499, 7.169, 19.604], [5.998, 3.463, 14.579], [7.708, 8.418, 23.306], [5.919, 8.432, 19.781], [5.954, 5.752, 22.204], [2.454, 5.753, 22.211], [4.352, 7.02, 19.549], [7.364, 10.089, 15.258], [0.706, 8.42, 23.31], [9.454, 1.873, 23.676], [2.077, 4.85, 16.371], [0.646, 1.952, 18.037], [3.976, 2.906, 14.441], [9.456, 5.756, 22.212], [7.709, 7.164, 21.723], [2.661, 8.797, 16.877], [9.331, 0.677, 20.039], [5.933, 0.535, 20.047], [7.706, 4.638, 21.918], [7.71, 9.887, 21.913], [2.55, 6.255, 20.042], [2.456, 7.125, 23.682], [7.085, 7.647, 15.569], [2.452, 1.87, 23.666], [0.705, 4.639, 21.924], [5.959, 7.122, 23.676], [4.128, 1.189, 15.818], [5.06, 10.856, 14.158], [4.201, 4.635, 21.913], [7.704, 3.166, 23.305], [9.453, 4.315, 23.738], [4.344, 2.021, 19.633], [7.187, 0.662, 17.796], [0.702, 7.167, 21.728], [2.493, 10.444, 15.484], [7.619, 5.776, 18.029], [3.076, 5.196, 13.427], [0.755, 5.318, 14.359], [9.836, 5.38, 16.688], [7.896, 1.602, 16.174], [2.184, 3.855, 14.714], [2.558, 2.432, 16.413], [4.829, 9.435, 16.338], [8.447, 8.931, 16.266], [0.276, 8.786, 19.524], [3.72, 8.712, 18.57], [3.261, 3.594, 19.193], [9.488, 10.911, 16.143], [5.883, 2.271, 16.135], [10.506, 3.871, 12.0], [0.966, 2.488, 14.5], [0.54, 6.401, 15.856], [9.146, 4.606, 18.458], [3.838, 6.572, 14.309], [8.517, 2.904, 17.342], [6.474, 6.119, 16.473], [9.896, 7.998, 15.655], [1.396, 7.247, 17.54], [4.982, 5.437, 15.222], [5.707, 9.316, 14.709]]}, "run_times": ["melt and quench of 2 cells with the learned potential PET-MAD, 64 runs (170 atoms): 3,146 to 6,176 s each on 4 vCPUs (AMD EPYC, Intel Xeon).", "r²SCAN relaxation, 128 runs (170 atoms): 121 to 944 s each on 16 vCPUs (AMD EPYC, Intel Xeon).", "HSE06 single point, 4 runs (170 atoms): 525 to 1,645 s each on 16 vCPUs (AMD EPYC, Intel Xeon)."]}